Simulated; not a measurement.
{"formula": "Cr2B3", "space_group": "Cmcm", "property": "core-level shift in X-ray photoemission", "of": {"line": "Cr 2p", "reference": "chromium, in space group 229"}, "method": {"name": "r²SCAN without spin–orbit coupling, with a core electron lifted to the Fermi level on one atom in a supercell of 120 atoms, and the valence electrons relaxed (ΔSCF). Our own script subtracts the reference crystal's result", "program": "VASP 6.6.1", "known_error": "Our only tests on magnets were ten lines of Fe, Co, Ni, NiO, Co₃Sn₂S₂, CuBi₂O₄ and VN (to which r²SCAN gives moments), of which divalent Cu's lay 1.5 eV below the measured one, and the others from 0.7 below to 0.4 above, while in ionic oxides without moments most lines were about 1 eV too high."}, "notes": ["The sites of Cr are numbered as the structure lists them, and a value without a site is the mean over its atoms.", "A positive shift is a higher binding energy than the reference's. The initial-state part is from the level's depth in the ground state, and the screening part is positive where the hole is screened less well than in the reference. Satellites, vibrations and surfaces are left out.", "The level's depth is from the crystal's own cell, and the screening part from two runs of the supercell with the same settings, with the hole and without. There the hole's atom is a species of its own, and the others may have softer PAW files.", "The reference was calculated at its measured structure.", "The remaining notes are on the crystal's structure and ground state.", "r²SCAN puts the magnetic metals Cr, Fe and Co too low in energy beside many of their compounds, so one that has been made can seem unstable, most of all where that element is among its competing phases.", "r²SCAN can give a metal moments that are too large, or that the real one lacks, and can choose the wrong order."], "caution": "The crystal's structure or ground state is in some doubt; see the notes after the results.", "values": {"binding_energy_from_the_fermi_level_eV": 573.72, "binding_energy_shift_eV": -0.54, "initial_state_part_eV": -0.11, "screening_part_eV": -0.43, "binding_energy_from_the_fermi_level_by_site_eV": {"Cr1": 573.87, "Cr2": 573.57}, "binding_energy_shift_by_site_eV": {"Cr1": -0.39, "Cr2": -0.69}, "initial_state_part_by_site_eV": {"Cr1": -0.22, "Cr2": 0.0}, "screening_part_by_site_eV": {"Cr1": -0.17, "Cr2": -0.69}, "counted_from": "the Fermi level", "reference_counted_from": "the Fermi level"}, "structure": {"cell": {"a": 3.012, "b": 18.014, "c": 2.935}, "sites": [["Cr", "4c", 0, 0.0731, 0.25], ["Cr", "4c", 0, 0.7964, 0.25], ["B", "4c", 0, 0.3813, 0.25], ["B", "4c", 0, 0.4762, 0.25], ["B", "4c", 0, 0.6722, 0.25]], "relaxed_in": "r²SCAN", "starting_structure": "a measured one from the Crystallography Open Database"}, "ground_state": {"method": "r²SCAN", "program": "our DFT code", "energy_above_hull_meV_per_atom": 12, "magnetic_order": "antiferromagnetic"}, "notes_on_the_results": {"notes": ["The spins were started in the crystal's antiferromagnetic order. The reference, chromium, is calculated with no moments allowed, so any shift includes what the moments themselves do. The calculated moment on Cr, if it is real, would split the line into a multiplet. That is left out, since the level is averaged over both spins, so a spectrum's tallest peak may lie elsewhere. The hole changes its atom's valence moment from 1.7 to 2.7 μB at Cr1 and from 0.8 to 2.5 μB at Cr2. A real line then has satellites, and this is the energy of its best screened part. With the hole, the moments of other atoms changed markedly, which they may have no time to do in photoemission, so the energy may be too low.", "The remaining notes are on the crystal's structure and ground state.", "In its magnetic order, a distortion strains the crystal by up to 0.2% and shifts atoms by up to 0.01 Å, which is averaged out in the structure that is given."]}, "run_times": {"this_property": ["VASP, r²SCAN ground state with its core levels, 2 runs: 15 s (1 atom, 26×26×26 k-mesh) and 26 min (20 atoms, 640 k-points, spin-polarised) on 16 vCPUs.", "VASP, r²SCAN ΔSCF core-level binding energy from a ground state and a core-hole run, 3 runs: from 8.5 min (32 atoms, 4×4×4 k-mesh) to 3.8 h (120 atoms, 36 k-points, spin-polarised) on 16 vCPUs (AMD EPYC), summing to 7.5 h.", "Together these used 128 vCPU-hours.", "Its runs, timed or not, include those on its reference."]}}